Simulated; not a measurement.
{"formula": "C2H8ONI", "space_group": "P-1", "property": "electric field gradients and quadrupole couplings", "method": {"name": "r²SCAN+rVV10", "program": "dft", "known_error": "In our tests on 74 crystals, 83 quadrupole couplings of various elements lay typically 10% from the measured ones, and within 25% four times in five, though small ones can be far off."}, "notes": ["The gradients are for atoms at rest. Vzz is the tensor's principal value of largest size. A coupling is the size of eQVzz/h, for the isotope's tabulated quadrupole moment Q (Stone, IAEA, INDC(NDS)-0833, 2021). A site's number counts its element's sites in the structure's order.", "Spin–orbit coupling is left out, which can move the gradients at and beside I. In our tests it moved some heavy elements' by next to nothing, and Bi's in Bi₂Se₃ by over half.", "Our tests had no ²H, and no ¹⁴N in a molecule. Where water or a CH₃, NH₃ or NH₄ group turns, a measured coupling is an average, and can be far smaller.", "The remaining notes are on the crystal's structure and ground state.", "In a crystal of molecules, the gap in r²SCAN+rVV10 was typically 35 to 45% narrower than by G₀W₀ in our tests.", "With spin–orbit coupling a gap in r²SCAN+rVV10 is usually too narrow, so it needn't be nearer the real one than the gap without."], "caution": "Some of these results are doubtful; see the notes after them.", "values": {"sites": {"C1": {"Vzz_1e21_V_per_m2": 3.94, "asymmetry": 0.35}, "C2": {"Vzz_1e21_V_per_m2": 3.75, "asymmetry": 0.08}, "H1": {"Vzz_1e21_V_per_m2": 2.61, "asymmetry": 0.07, "isotope": "2H", "quadrupole_coupling_size_MHz": 0.181, "highest_NQR_line_MHz": 0.139}, "H2": {"Vzz_1e21_V_per_m2": 2.59, "asymmetry": 0.08, "isotope": "2H", "quadrupole_coupling_size_MHz": 0.179, "highest_NQR_line_MHz": 0.138}, "H3": {"Vzz_1e21_V_per_m2": 3.67, "asymmetry": 0.15, "isotope": "2H", "quadrupole_coupling_size_MHz": 0.253, "highest_NQR_line_MHz": 0.2}, "H4": {"Vzz_1e21_V_per_m2": 2.87, "asymmetry": 0.03, "isotope": "2H", "quadrupole_coupling_size_MHz": 0.198, "highest_NQR_line_MHz": 0.15}, "H5": {"Vzz_1e21_V_per_m2": 2.66, "asymmetry": 0.08, "isotope": "2H", "quadrupole_coupling_size_MHz": 0.184, "highest_NQR_line_MHz": 0.141}, "H6": {"Vzz_1e21_V_per_m2": 2.71, "asymmetry": 0.08, "isotope": "2H", "quadrupole_coupling_size_MHz": 0.187, "highest_NQR_line_MHz": 0.144}, "H7": {"Vzz_1e21_V_per_m2": 2.84, "asymmetry": 0.01, "isotope": "2H", "quadrupole_coupling_size_MHz": 0.196, "highest_NQR_line_MHz": 0.148}, "H8": {"Vzz_1e21_V_per_m2": 2.51, "asymmetry": 0.03, "isotope": "2H", "quadrupole_coupling_size_MHz": 0.173, "highest_NQR_line_MHz": 0.131}, "O": {"Vzz_1e21_V_per_m2": -17.0, "asymmetry": 0.88, "isotope": "17O", "quadrupole_coupling_size_MHz": 10.5, "highest_NQR_line_MHz": 2.84}, "N": {"Vzz_1e21_V_per_m2": 1.95, "asymmetry": 0.56, "isotope": "14N", "quadrupole_coupling_size_MHz": 0.962, "highest_NQR_line_MHz": 0.857}, "I": {"Vzz_1e21_V_per_m2": 5.7, "asymmetry": 0.65, "Vzz_axis": "at 27° to the line to its nearest atom, an H", "isotope": "127I", "quadrupole_coupling_size_MHz": 94.8, "highest_NQR_line_MHz": 26.6}}}, "structure": {"cell": {"a": 4.616, "b": 7.452, "c": 8.106, "alpha": 85.34, "beta": 78.1, "gamma": 77.47}, "sites": [["C", "2i", 0.0635, 0.1897, 0.0856], ["C", "2i", 0.1249, 0.3536, 0.1604], ["H", "2i", 0.0136, 0.766, 0.0328], ["H", "2i", 0.0806, 0.541, 0.8064], ["H", "2i", 0.0696, 0.9991, 0.7489], ["H", "2i", 0.1007, 0.2437, 0.4084], ["H", "2i", 0.2702, 0.0845, 0.0565], ["H", "2i", 0.2918, 0.414, 0.0705], ["H", "2i", 0.2842, 0.4163, 0.3651], ["H", "2i", 0.4578, 0.2108, 0.2907], ["O", "2i", 0.1653, 0.8867, 0.8038], ["N", "2i", 0.2491, 0.3004, 0.3166], ["I", "2i", 0.3599, 0.756, 0.3353]], "relaxed_in": "r²SCAN+rVV10", "starting_structure": "a measured one from the Crystallography Open Database"}, "ground_state": {"method": "r²SCAN+rVV10", "program": "dft", "energy_above_hull_meV_per_atom": 100, "magnetic_order": "none"}, "notes_on_the_results": {"notes": ["By Löwdin's projections, I's p orbital along the axis of Vzz holds 1.87 electrons, and the two across it 1.91 each on average. These counts move charge from anions to cations, so they compare only between sites with like neighbours, and to about 0.03 electron. In our tests an imbalance of under 0.2 electron followed the gradient poorly.", "Where the asymmetry is near 1, Vzz's sign and axis say little."]}, "run_times": {"this_property": ["r²SCAN+rVV10 single point with electric field gradients (26 atoms, 168 k-points): 12 s on 16 vCPUs (AMD EPYC).", "r²SCAN+rVV10 single point (26 atoms, 168 k-points): 18 s on 16 vCPUs (AMD EPYC).", "Together these used 8.0 vCPU-minutes."]}}